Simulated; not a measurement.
{"formula": "TiPdPtIn", "space_group": "F-43m", "property": "Bader charges", "method": {"name": "r²SCAN, with Bader's analysis of the density", "program": "our DFT code", "known_error": "In our tests on over 100 crystals, our DFT code's and VASP's mean charges of an element differed by 0.01 e in the median, and by about 0.3 e at most, in perchlorates, where our DFT code's match a calculation with all the electrons."}, "notes": ["A Bader charge is not an oxidation state: in a salt it's usually smaller, and in an alloy it also counts how the atoms share the space.", "Our own script averages the atoms' charges, and gives any maximum of the density on a bond between two like atoms of a non-metal or metalloid to those atoms.", "Electrons between the atoms, as in an electride, count as an atom's unless the density has a maximum there.", "The values leave out spin–orbit coupling."], "values": {"mean_charges_e": {"Ti": 1.56, "Pd": -0.76, "Pt": -1.41, "In": 0.61}, "mean_basin_volumes_Å3": {"Ti": 10.0, "Pd": 18.4, "Pt": 22.2, "In": 15.3}}, "structure": {"cell": {"a": 6.414}, "sites": [["Ti", "4a", 0, 0, 0], ["Pd", "4c", 0.25, 0.25, 0.25], ["Pt", "4d", 0.75, 0.75, 0.75], ["In", "4b", 0.5, 0.5, 0.5]], "relaxed_in": "r²SCAN", "starting_structure": "a calculated one from the Alexandria database"}, "ground_state": {"method": "r²SCAN", "program": "our DFT code", "energy_above_hull_meV_per_atom": 70, "magnetic_order": "none"}, "run_times": {"this_property": ["Our DFT code, r²SCAN single point with Bader charges (4 atoms, 15×15×15 k-mesh): 17 s on 4 vCPUs (Intel Xeon)."]}}